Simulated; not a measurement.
{"formula": "Si", "space_group": "Cmcm", "property": "effective masses", "method": {"name": "r²SCAN without spin–orbit coupling or phonons, as the bare bands' conductivity masses, averaged over each edge's carriers at 300 K", "program": "The DFT code and BoltzTraP2 26.3.1", "known_error": "In our tests against HSE06 with spin–orbit coupling, r²SCAN's mean masses were 8% off for the electrons of 12 semiconductors and 13% off for the holes of nine, which were mostly too light."}, "notes": ["A carrier's mass is the harmonic mean over directions.", "The distance to the next band is the least at one k-point, among the states within 0.1 eV of the edge.", "Coordinates of k are in the reciprocal axes of the conventional cell."], "caution": "The crystal's structure or ground state is in some doubt; see the notes after the results.", "structure": {"cell": {"a": 3.83, "b": 10.719, "c": 12.685}, "sites": [["Si", "8f", 0, 0.0287, 0.0906], ["Si", "8f", 0, 0.2427, 0.0549], ["Si", "8f", 0, 0.4287, 0.1573]], "relaxed_in": "r²SCAN", "starting_structure": "a calculated one from the Materials Project"}, "values": {"electron_mass_mₑ": 0.32, "electron_masses_by_direction_mₑ": {"along a": 0.13, "along b": 0.76, "along c": 2.5}, "electron_density_of_states_mass_mₑ": 1.4, "effective_density_of_conduction_states_at_300_K_per_cm3": 4.3e+19, "conduction_bottom_at": "near k = (0, 0.73, 0.06)", "distance_to_the_next_conduction_band_eV": 0.0, "hole_mass_mₑ": 0.31, "hole_masses_by_direction_mₑ": {"along a": 0.14, "along b": 0.43, "along c": 1.9}, "hole_density_of_states_mass_mₑ": 0.48, "effective_density_of_valence_states_at_300_K_per_cm3": 8.4e+18, "valence_top_at": "zone-boundary point k = (0, 1, 0)", "distance_to_the_next_valence_band_eV": 0.07}, "measured": ["Measured on Si (phase not stated): electron mass 0.19 m_e (light electrons (smaller of two masses)).", "Measured on Si (Fd-3m): electron mass 0.26 mₑ (a conductivity mass).", "Measured on Si (phase not stated): electron mass 0.19 m_e (lowest value of the anisotropic mass).", "Measured on Si (phase not stated): electron mass 0.19 m_e (smallest effective mass).", "Measured on Si (phase not stated): hole mass 0.16 m_e (smallest effective mass).", "Measured on Si (Fd-3m): hole mass 0.54 m_e.", "Measured on Si (diamond, Fd-3m): hole mass 0.52 m_e (300 K).", "Measured on Si (Fd-3m): hole mass 0.55 m_e (density-of-states).", "Measured on Si (Fd-3m): hole mass 0.49 m_e (300 K).", "Measured on Si (Fd-3m): hole mass 0.56 m_e (single value)."], "ground_state": {"method": "r²SCAN", "program": "dft", "energy_above_hull_meV_per_atom": 110, "magnetic_order": "none"}, "notes_on_the_results": {"notes": ["The remaining notes are on the crystal's structure and ground state.", "Another structure of this formula, a measured one (COD 4104917) in space group Fd-3m, lies 110 meV per atom below the crystal.", "At its size, the gap in r²SCAN is typically 20 to 40% too narrow, by our tests, and can be under half the real one."]}, "run_times": {"this_property": ["r²SCAN single point with band energies, 2 runs (12 atoms, 96 k-points): 4 s (bands at 1 k-point) and 8 s (bands at 50 k-points) on 4 vCPUs (AMD EPYC).", "r²SCAN single point with band energies, 5 runs (12 atoms, 96 k-points): from 3 s (bands at 146 k-points) to 18 s (bands at 320 k-points) on 16 vCPUs (AMD EPYC), summing to 37 s.", "BoltzTraP2, band interpolation and Boltzmann transport (12 atoms, 4 bands, 671 irreducible k-points): 20 s on 4 vCPUs (AMD EPYC).", "Together these used 12 vCPU-minutes."]}}